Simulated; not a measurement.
{"formula": "Sc5PtCu4", "space_group": "P4/mmm", "property": "plasma frequency and Fermi velocity", "method": {"name": "r²SCAN", "program": "The DFT code and BoltzTraP2 26.3.1", "known_error": "In our tests on 28 metals, its plasma frequencies missed the measured ones by 13% in the median and were mostly too high, most of all in the magnets Fe and FeSn, at 1.7 and 2.6 times the measured."}, "notes": ["BoltzTraP2 interpolated the bands from 1965 irreducible k-points. The sums over the Fermi surface are at 300 K, without spin–orbit coupling. The plasma frequency is Drude's, unscreened. All electrons are taken to have one mean free path λ, which isn't calculated. Correlations that make electrons heavier are left out."], "values": {"plasma_frequency_eV": 4.99, "rms_fermi_velocity_1e5_m_per_s": 5.18, "resistivity_times_mean_free_path_1e-16_ohm_m2": 10.6, "lowest_plasma_frequency_eV": 3.92, "highest_plasma_frequency_eV": 5.44, "resistivity_times_mean_free_path_along_best_axis_1e-16_ohm_m2": 9.1, "resistivity_times_mean_free_path_along_worst_axis_1e-16_ohm_m2": 16.1}, "structure": {"cell": {"a": 3.25, "c": 16.201}, "sites": [["Sc", "1a", 0, 0, 0], ["Sc", "2g", 0, 0, 0.1994], ["Sc", "2g", 0, 0, 0.3986], ["Pt", "1d", 0.5, 0.5, 0.5], ["Cu", "2h", 0.5, 0.5, 0.0983], ["Cu", "2h", 0.5, 0.5, 0.2992]], "relaxed_in": "r²SCAN", "starting_structure": "a calculated one from the Alexandria database"}, "ground_state": {"method": "r²SCAN", "program": "dft", "energy_above_hull_meV_per_atom": 20, "magnetic_order": "none"}, "notes_on_the_results": {"notes": ["The plasma frequency is 5.44 eV in the ab plane and 3.92 along c, with a root mean square of 4.99. On their own k-mesh, these sums have 0.61 states per eV and atom at the Fermi level.", "The resistivity times λ is 9.10 × 10⁻¹⁶ Ω m² in the ab plane and 16.1 along c, with a harmonic mean of 10.6."]}, "run_times": {"this_property": ["r²SCAN single point with band energies (10 atoms, 288 k-points, bands at 56 k-points): 17 s on 4 vCPUs (AMD EPYC).", "r²SCAN single point with band energies, 9 runs (10 atoms, 288 k-points): from 10 s (bands at 128 k-points) to 33 s (bands at 983 k-points) on 16 vCPUs (AMD EPYC), summing to 3.1 min.", "BoltzTraP2, band interpolation and Boltzmann transport, 5 runs (10 atoms, 9 bands): from 7 s (56 irreducible k-points) to 34 s (1,965 irreducible k-points) on 4 vCPUs (AMD EPYC), summing to 70 s.", "Together these used 55 vCPU-minutes."]}}